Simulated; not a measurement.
{"formula": "CsNa3Li12Ge4O16", "space_group": "I4/m", "property": "infrared spectrum", "method": {"name": "r²SCAN, from the harmonic vibrations at Γ and the Born charges", "program": "dft", "known_error": "In our tests of r²SCAN on 200 measured infrared and Raman lines of 41 crystals, half of the frequencies were within 1.6% and nine in ten within 7%, soft ones worst, but no intensity was compared with a measurement."}, "notes": ["By symmetry, the optical modes are 14Ag + 15Bg + 11Eg, seen in Raman spectra alone; 12Au + 16Eu, seen in infrared spectra alone; and 10Bu, seen in neither.", "Only a few kinds of bond are examined in naming a mode's motion, so it may also stretch others.", "The lines are at their harmonic, transverse frequencies. Stability away from Γ wasn't calculated. Intensities are areas, averaged over directions and for a mole of the formula as it's written. A relative one has the largest as 100, and is null where symmetry forbids the line. Brackets give the direction of the field that is absorbed. Only the main shares of the kinetic energy are given.", "The remaining notes are on the crystal's structure and ground state.", "The gap in r²SCAN is typically 20 to 30% too narrow, by our tests."], "caution": "Some of these results are doubtful; see the notes after them.", "values": {"infrared_active_lines": 28, "strongest_line_cm-1": 732, "its_intensity_km_per_mol": 1829, "total_intensity_km_per_mol": 16263, "highest_polar_longitudinal_frequency_cm-1": 831, "lines": [{"frequency_cm-1": 59, "symmetry": "Au (∥ c)", "relative_intensity": 4, "raman_active": false, "kinetic_energy": "Cs 45%, Na 37%"}, {"frequency_cm-1": 77, "symmetry": "Eu (⊥ c)", "relative_intensity": 5, "raman_active": false, "kinetic_energy": "Na 54%, Cs 40%"}, {"frequency_cm-1": 92, "symmetry": "Bg", "relative_intensity": null, "raman_active": true, "kinetic_energy": "O 72%", "motion": "turns GeO₄ groups"}, {"frequency_cm-1": 98, "symmetry": "Eu (⊥ c)", "relative_intensity": 23, "raman_active": false, "kinetic_energy": "Cs 36%, Na 33%"}, {"frequency_cm-1": 103, "symmetry": "Eg", "relative_intensity": null, "raman_active": true, "kinetic_energy": "O 45%, Ge 36%", "motion": "shifts GeO₄ groups"}, {"frequency_cm-1": 108, "symmetry": "Ag", "relative_intensity": null, "raman_active": true, "kinetic_energy": "Ge 58%, O 31%", "motion": "shifts GeO₄ groups"}, {"frequency_cm-1": 121, "symmetry": "Au (∥ c)", "relative_intensity": 10, "raman_active": false, "kinetic_energy": "Na 92%"}, {"frequency_cm-1": 125, "symmetry": "Bg", "relative_intensity": null, "raman_active": true, "kinetic_energy": "O 56%, Ge 40%", "motion": "shifts GeO₄ groups"}, {"frequency_cm-1": 132, "symmetry": "Eu (⊥ c)", "relative_intensity": 0, "raman_active": false, "kinetic_energy": "Ge 36%, O 28%, Na 28%"}, {"frequency_cm-1": 134, "symmetry": "Bu", "relative_intensity": null, "raman_active": false, "kinetic_energy": "O 70%, Ge 26%"}, {"frequency_cm-1": 143, "symmetry": "Au (∥ c)", "relative_intensity": 0, "raman_active": false, "kinetic_energy": "Na 52%, Cs 37%"}, {"frequency_cm-1": 149, "symmetry": "Ag", "relative_intensity": null, "raman_active": true, "kinetic_energy": "O 85%", "motion": "turns GeO₄ groups"}, {"frequency_cm-1": 151, "symmetry": "Eg", "relative_intensity": null, "raman_active": true, "kinetic_energy": "Na 83%"}, {"frequency_cm-1": 160, "symmetry": "Bu", "relative_intensity": null, "raman_active": false, "kinetic_energy": "O 54%, Ge 39%"}, {"frequency_cm-1": 168, "symmetry": "Eu (⊥ c)", "relative_intensity": 16, "raman_active": false, "kinetic_energy": "Na 59%, O 18%"}, {"frequency_cm-1": 170, "symmetry": "Eg", "relative_intensity": null, "raman_active": true, "kinetic_energy": "O 65%, Ge 18%, Li 16%"}, {"frequency_cm-1": 175, "symmetry": "Bg", "relative_intensity": null, "raman_active": true, "kinetic_energy": "Na 51%, Ge 33%"}, {"frequency_cm-1": 180, "symmetry": "Ag", "relative_intensity": null, "raman_active": true, "kinetic_energy": "Ge 57%, O 33%", "motion": "shifts GeO₄ groups"}, {"frequency_cm-1": 193, "symmetry": "Bg", "relative_intensity": null, "raman_active": true, "kinetic_energy": "Ge 38%, Na 31%, O 26%", "motion": "shifts GeO₄ groups"}, {"frequency_cm-1": 216, "symmetry": "Bu", "relative_intensity": null, "raman_active": false, "kinetic_energy": "O 81%", "motion": "turns GeO₄ groups"}, {"frequency_cm-1": 225, "symmetry": "Au (∥ c)", "relative_intensity": 2, "raman_active": false, "kinetic_energy": "O 85%", "motion": "turns GeO₄ groups"}, {"frequency_cm-1": 231, "symmetry": "Eu (⊥ c)", "relative_intensity": 5, "raman_active": false, "kinetic_energy": "O 87%", "motion": "turns GeO₄ groups"}, {"frequency_cm-1": 235, "symmetry": "Eg", "relative_intensity": null, "raman_active": true, "kinetic_energy": "O 80%", "motion": "turns GeO₄ groups"}, {"frequency_cm-1": 238, "symmetry": "Au (∥ c)", "relative_intensity": 0, "raman_active": false, "kinetic_energy": "Li 65%, O 22%"}, {"frequency_cm-1": 238, "symmetry": "Ag", "relative_intensity": null, "raman_active": true, "kinetic_energy": "Li 58%, O 29%"}, {"frequency_cm-1": 243, "symmetry": "Bu", "relative_intensity": null, "raman_active": false, "kinetic_energy": "Li 64%, O 34%"}, {"frequency_cm-1": 258, "symmetry": "Eg", "relative_intensity": null, "raman_active": true, "kinetic_energy": "Li 54%, O 39%"}, {"frequency_cm-1": 259, "symmetry": "Au (∥ c)", "relative_intensity": 0, "raman_active": false, "kinetic_energy": "O 83%", "motion": "turns GeO₄ groups"}, {"frequency_cm-1": 274, "symmetry": "Eu (⊥ c)", "relative_intensity": 73, "raman_active": false, "kinetic_energy": "Li 65%, O 21%"}, {"frequency_cm-1": 288, "symmetry": "Bg", "relative_intensity": null, "raman_active": true, "kinetic_energy": "O 52%, Li 39%"}, {"frequency_cm-1": 298, "symmetry": "Eu (⊥ c)", "relative_intensity": 54, "raman_active": false, "kinetic_energy": "O 63%, Li 25%", "motion": "bends GeO₄ groups"}, {"frequency_cm-1": 311, "symmetry": "Bu", "relative_intensity": null, "raman_active": false, "kinetic_energy": "Li 54%, O 45%"}, {"frequency_cm-1": 322, "symmetry": "Ag", "relative_intensity": null, "raman_active": true, "kinetic_energy": "O 49%, Li 46%"}, {"frequency_cm-1": 325, "symmetry": "Bg", "relative_intensity": null, "raman_active": true, "kinetic_energy": "Li 77%, O 18%"}, {"frequency_cm-1": 341, "symmetry": "Bg", "relative_intensity": null, "raman_active": true, "kinetic_energy": "O 47%, Li 32%, Ge 19%", "motion": "bends GeO₄ groups"}, {"frequency_cm-1": 341, "symmetry": "Ag", "relative_intensity": null, "raman_active": true, "kinetic_energy": "O 64%, Li 35%", "motion": "bends GeO₄ groups"}, {"frequency_cm-1": 343, "symmetry": "Eu (⊥ c)", "relative_intensity": 13, "raman_active": false, "kinetic_energy": "O 48%, Li 27%, Ge 25%", "motion": "bends GeO₄ groups"}, {"frequency_cm-1": 344, "symmetry": "Eg", "relative_intensity": null, "raman_active": true, "kinetic_energy": "Li 56%, O 38%"}, {"frequency_cm-1": 345, "symmetry": "Au (∥ c)", "relative_intensity": 39, "raman_active": false, "kinetic_energy": "O 47%, Li 36%, Ge 17%", "motion": "bends GeO₄ groups"}, {"frequency_cm-1": 357, "symmetry": "Eu (⊥ c)", "relative_intensity": 24, "raman_active": false, "kinetic_energy": "O 49%, Li 38%", "motion": "bends GeO₄ groups"}, {"frequency_cm-1": 367, "symmetry": "Au (∥ c)", "relative_intensity": 18, "raman_active": false, "kinetic_energy": "O 84%, Li 15%", "motion": "bends GeO₄ groups"}, {"frequency_cm-1": 369, "symmetry": "Bg", "relative_intensity": null, "raman_active": true, "kinetic_energy": "O 68%, Li 26%", "motion": "bends GeO₄ groups"}, {"frequency_cm-1": 369, "symmetry": "Ag", "relative_intensity": null, "raman_active": true, "kinetic_energy": "O 46%, Li 44%"}, {"frequency_cm-1": 371, "symmetry": "Bu", "relative_intensity": null, "raman_active": false, "kinetic_energy": "Li 69%, O 30%"}, {"frequency_cm-1": 391, "symmetry": "Eg", "relative_intensity": null, "raman_active": true, "kinetic_energy": "O 67%, Li 33%", "motion": "bends GeO₄ groups"}, {"frequency_cm-1": 402, "symmetry": "Eu (⊥ c)", "relative_intensity": 20, "raman_active": false, "kinetic_energy": "Li 55%, O 41%"}, {"frequency_cm-1": 421, "symmetry": "Bu", "relative_intensity": null, "raman_active": false, "kinetic_energy": "Li 54%, O 44%"}, {"frequency_cm-1": 429, "symmetry": "Au (∥ c)", "relative_intensity": 34, "raman_active": false, "kinetic_energy": "Li 88%"}, {"frequency_cm-1": 432, "symmetry": "Ag", "relative_intensity": null, "raman_active": true, "kinetic_energy": "O 59%, Li 32%", "motion": "bends GeO₄ groups"}, {"frequency_cm-1": 437, "symmetry": "Eg", "relative_intensity": null, "raman_active": true, "kinetic_energy": "Li 71%, O 25%"}, {"frequency_cm-1": 442, "symmetry": "Bg", "relative_intensity": null, "raman_active": true, "kinetic_energy": "Li 62%, O 37%"}, {"frequency_cm-1": 474, "symmetry": "Ag", "relative_intensity": null, "raman_active": true, "kinetic_energy": "Li 83%"}, {"frequency_cm-1": 480, "symmetry": "Au (∥ c)", "relative_intensity": 55, "raman_active": false, "kinetic_energy": "Li 75%, O 23%"}, {"frequency_cm-1": 481, "symmetry": "Eu (⊥ c)", "relative_intensity": 32, "raman_active": false, "kinetic_energy": "Li 82%"}, {"frequency_cm-1": 489, "symmetry": "Eg", "relative_intensity": null, "raman_active": true, "kinetic_energy": "Li 74%, O 24%"}, {"frequency_cm-1": 498, "symmetry": "Bg", "relative_intensity": null, "raman_active": true, "kinetic_energy": "Li 72%, O 25%"}, {"frequency_cm-1": 511, "symmetry": "Bu", "relative_intensity": null, "raman_active": false, "kinetic_energy": "Li 58%, O 40%"}, {"frequency_cm-1": 528, "symmetry": "Eu (⊥ c)", "relative_intensity": 88, "raman_active": false, "kinetic_energy": "Li 79%, O 18%"}, {"frequency_cm-1": 531, "symmetry": "Bg", "relative_intensity": null, "raman_active": true, "kinetic_energy": "Li 84%"}, {"frequency_cm-1": 534, "symmetry": "Ag", "relative_intensity": null, "raman_active": true, "kinetic_energy": "Li 92%"}, {"frequency_cm-1": 536, "symmetry": "Au (∥ c)", "relative_intensity": 35, "raman_active": false, "kinetic_energy": "Li 78%, O 21%"}, {"frequency_cm-1": 549, "symmetry": "Eg", "relative_intensity": null, "raman_active": true, "kinetic_energy": "Li 71%, O 26%"}, {"frequency_cm-1": 554, "symmetry": "Eu (⊥ c)", "relative_intensity": 47, "raman_active": false, "kinetic_energy": "Li 85%"}, {"frequency_cm-1": 554, "symmetry": "Bu", "relative_intensity": null, "raman_active": false, "kinetic_energy": "Li 75%, O 20%"}, {"frequency_cm-1": 562, "symmetry": "Bg", "relative_intensity": null, "raman_active": true, "kinetic_energy": "Li 80%, O 18%"}, {"frequency_cm-1": 575, "symmetry": "Ag", "relative_intensity": null, "raman_active": true, "kinetic_energy": "Li 74%, O 23%"}, {"frequency_cm-1": 717, "symmetry": "Eu (⊥ c)", "relative_intensity": 79, "raman_active": false, "kinetic_energy": "O 82%, Ge 16%", "motion": "stretches Ge–O antisymmetrically"}, {"frequency_cm-1": 718, "symmetry": "Ag", "relative_intensity": null, "raman_active": true, "kinetic_energy": "O 84%", "motion": "stretches Ge–O antisymmetrically"}, {"frequency_cm-1": 718, "symmetry": "Bu", "relative_intensity": null, "raman_active": false, "kinetic_energy": "O 81%, Ge 19%", "motion": "stretches Ge–O antisymmetrically"}, {"frequency_cm-1": 725, "symmetry": "Bg", "relative_intensity": null, "raman_active": true, "kinetic_energy": "O 82%, Ge 16%", "motion": "stretches Ge–O antisymmetrically"}, {"frequency_cm-1": 731, "symmetry": "Eg", "relative_intensity": null, "raman_active": true, "kinetic_energy": "O 79%, Ge 20%", "motion": "stretches Ge–O antisymmetrically"}, {"frequency_cm-1": 732, "symmetry": "Au (∥ c)", "relative_intensity": 100, "raman_active": false, "kinetic_energy": "O 79%, Ge 20%", "motion": "stretches Ge–O antisymmetrically"}, {"frequency_cm-1": 739, "symmetry": "Ag", "relative_intensity": null, "raman_active": true, "kinetic_energy": "O 79%, Ge 20%", "motion": "stretches Ge–O antisymmetrically"}, {"frequency_cm-1": 743, "symmetry": "Bg", "relative_intensity": null, "raman_active": true, "kinetic_energy": "O 84%, Ge 15%", "motion": "stretches Ge–O antisymmetrically"}, {"frequency_cm-1": 762, "symmetry": "Eu (⊥ c)", "relative_intensity": 69, "raman_active": false, "kinetic_energy": "O 86%", "motion": "stretches Ge–O"}, {"frequency_cm-1": 767, "symmetry": "Ag", "relative_intensity": null, "raman_active": true, "kinetic_energy": "O 97%", "motion": "stretches Ge–O symmetrically"}, {"frequency_cm-1": 784, "symmetry": "Eu (⊥ c)", "relative_intensity": 43, "raman_active": false, "kinetic_energy": "O 85%", "motion": "stretches Ge–O"}, {"frequency_cm-1": 784, "symmetry": "Bg", "relative_intensity": null, "raman_active": true, "kinetic_energy": "O 90%", "motion": "stretches Ge–O"}]}, "structure": {"cell": {"a": 11.141, "c": 6.472}, "sites": [["Cs", "2a", 0, 0, 0], ["Na", "2b", 0, 0, 0.5], ["Na", "4d", 0, 0.5, 0.25], ["Li", "8h", 0.0787, 0.284, 0], ["Li", "16i", 0.1013, 0.7662, 0.2547], ["Ge", "8h", 0.2184, 0.5812, 0], ["O", "8h", 0.096, 0.6798, 0], ["O", "8h", 0.1617, 0.4321, 0], ["O", "16i", 0.0894, 0.1938, 0.2748]], "relaxed_in": "r²SCAN", "starting_structure": "a calculated one from the Materials Project"}, "ground_state": {"method": "r²SCAN", "program": "dft", "energy_above_hull_meV_per_atom": 1, "magnetic_order": "none"}, "notes_on_the_results": {"notes": ["The second strongest line, at 528 cm⁻¹, is 88% as strong as the strongest, so a small error could make them change places.", "The Born charges, as means over directions and each element's atoms, are 1.49 for Cs, 1.10 for Na, 1.01 for Li, 2.74 for Ge and −1.74 for O. A line's dipole needn't follow from the mean Born charges, since their principal values run from −2.28 to −1.40 for O."]}, "run_times": {"this_property": ["r²SCAN DFPT Γ-point phonons, permittivity and Born charges with their ground state (36 atoms, 24 k-points, further k-points of its own for the field's response): 67 s on 16 vCPUs (Intel Xeon)."]}}